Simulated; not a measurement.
{"what": "the O 1s, Ti 2p and C 1s XPS lines at a defect", "defect": "O in place of C", "place": "2.1 Å inside the electrode from interface 1", "stack": "monoclinic HfO₂(001) between Ti₃AlC(001) electrodes", "series": ["XPS lines: The electrode's outermost C site at interface 1, in a stack of monoclinic HfO₂(001) between Ti₃AlC(001) electrodes, by what takes it"], "model": "The clean cell has 276 atoms and an area of 132 Å², with sides of 11.5 and 11.6 Å. It repeats the electrode and the oxide with no vacuum, so it's a shorted capacitor with two interfaces, whose outer planes of metal are 18.8 Å apart. The electrode is 5 atomic planes of cubic antiperovskite Ti₃AlC(001), ending in its planes of Ti and Al, as a stand-in for TiAlC. It's strained by −1.7% and −3.0% in the plane, to fit the oxide, which has r²SCAN's lattice. The oxide has its exact formula, with no further oxygen for the electrode. From interface 1 to 2, its planes of 10 cations have 10, 20, 20, 20, 20, 20 and 10 O atoms before, between and after them. The learned potential PET-MAD annealed its faces from 2200 K, with springs that kept the electrode whole and the layers from mixing. r²SCAN took the lowest of 2 such stacks, tried 14 local disturbances on it (none of the last round lowered it by over 0.06 eV), and relaxed its atoms and period. It is one model, and a real interface has many structures.", "method": "XPS binding energies by ΔSCF in VASP 6.6.1, with plane waves to 420 eV and PAW potentials, in the meta-GGA r²SCAN, the meta-GGA LAK and the GGA PBEsol, each self-consistent. A binding energy is the total energy with one core electron taken from one atom, less the ground state's, with the atoms held. The valence electrons relax about the hole. The hole is spherical and has no spin, and the other core electrons are frozen, so there are no multiplets, spin–orbit splittings, satellites or widths. The structures were relaxed beforehand in our DFT code's r²SCAN. The runs have the one k-point (¼, ¼, 0), 0.2 eV of Gaussian smearing and no spin. The electron goes to the Fermi level, so the cell stays neutral. The hole's periodic images are removed by this study's own model of a Gaussian charge between grounded plates, with the oxide's calculated optical permittivity. The metal's electrons screen the hole, partly on its own atom, whose gain is counted in the bands within about 1 eV of the Fermi level. Holes are made only in the metal and within about 5.5 Å of it, since in so small a cell a further one and its images can pull the oxide's conduction band down to the Fermi level. The defect has the lowest form that a search found near its site, from starts that were built by rule or proposed by learned potentials. It's named as it was built, and its bonds show what it became. Only a few of the added and near atoms have a hole. Most near ones were picked for a bond to an added atom or for the largest change of their potential in our DFT code, so they aren't typical. The Fermi level sets its charge. Its own images are removed by that model too, with the static permittivity and a charge that is fitted to the far atoms' levels. The PAW files are Al_GW, C, Hf_sv_GW, O and Ti_sv. Where mixing didn't settle, a run went on by direct minimisation, and any error from FEXCP is that first try's.", "known_errors": "Against measurements, this study's HSE06 values (r²SCAN's at metals) were off on average by 0.32 eV (28.4%) in 55 shifts of atoms at interfaces or defects (with the right sign in 50 of the 51 of 0.3 eV or more), 0.33 eV (12.1%) in 16 shifts between layers (with the right sign in 16 of the 16 of 0.3 eV or more) and 0.42 eV (42% of a typical shift of 1 eV) in 38 lines counted from another element's or from a metal's Fermi level. Our marks are 25% with nine right signs in ten for each of the first two groups, and 0.5 eV for the third. By those, the first misses. Without GeO₂'s values, whose miss led us to change Ge's PAW file, the first group was 0.29 eV (26.6%) off, and the first misses. 49 more measured values have no calculated one. A measured peak's assignment to a bonding is itself often inferred, and some were measured on another shell, as Ga's and Ge's 3d. Of the shifts in the first two groups, O's 12 were 0.50 eV (32.1%) off. As a test of the frozen core, HSE06's shifts between gas molecules were set against all-electron ΔSCF in PySCF: O 1s was, on average over 15 shifts, 0.02 eV (1%) off; Ti 2p was, in one shift, 0.29 eV (7%) too large; C 1s was, on average over 6 shifts, 0.09 eV (2%) off, mostly too large. The oxide's binding energies include this model's interface dipole, and are probably too high: against 18 measurements, such stacks' barriers for electrons in our DFT code's HSE06 were 0.8 eV off on average (25%) with oxidised interfaces and 1.3 eV (42%) with stoichiometric ones, mostly too low. In r²SCAN, in two stacks on Ru, a 4 × 4 mesh of k-points lowered the metal's line by 0.12 to 0.13 eV, which can be most of a metal atom's shift, and six of the oxide's by up to 0.06 eV (6% of a shift of 1 eV). In four stacks, twice the area moved eight of the oxide's lines by −0.07 to +0.12 eV. It raised most those whose hole draws part of an electron into the oxide, as happens where the barrier is low. ", "notes": ["With spin, our DFT code's r²SCAN gives some of the clean stack's atoms moments of up to 0.7 μB, which these runs lack."], "conventions": "A shift is positive where the binding energy is higher, and counts from a layer's mean line in the clean stack: O 1s from that of the monoclinic HfO₂(001) and Ti 2p and C 1s from that of the electrode. A mean line is that of the layer's regular inner atoms, with their mean initial state and the mean screening of up to three of them. In the oxide they are those 3 to 5.5 Å from the metal, which screens them more than it would a thick film, and so unevenly that this zero is uncertain by a few tenths of an eV. A shift's initial-state part is that of the core's Kohn–Sham level in the ground state, and its final-state part is the rest, which comes from how the hole is screened. Each binding energy is calculated as a difference from the same line in a gas, and put on an absolute scale by the measured O 1s at 539.9 eV in H₂O (as given in Huang, J. Chem. Theory Comput., 20, 7990, 2024), Ti 2p₃/₂ at 465.4 eV in TiCl₄ (as given in Kahk, Faraday Discuss., 236, 364, 2022) and C 1s at 290.91 eV in CH₄ (as given in Huang, J. Chem. Theory Comput., 20, 7990, 2024). A shift uses no measured value. Bader charges are our DFT code's, in r²SCAN, without the hole. Atoms keep their numbers in the clean stack. A depth counts from the plane that divides two layers, which an interface's own atoms can lie on either side of. Added atoms follow the last. A change is an atom's binding energy with the defect, less its own in the clean stack. Places in Å count from the defect's centre, with z across the layers.", "mean_lines_of_the_clean_stack": [{"line": "Ti 2p", "layer": "electrode", "inner_atoms": 10, "of_which_a_hole_counts_in_the_mean": 1, "shift_eV": "the zero", "Ti 2p₃/₂ binding energy from the Fermi level, eV": {"r²SCAN": 454.18, "LAK": 454.11, "PBEsol": 454.59}, "standard_deviation_of_their_initial_state_shifts_in_PBEsol_eV": 0.14}, {"line": "C 1s", "layer": "electrode", "inner_atoms": 16, "of_which_a_hole_counts_in_the_mean": 1, "shift_eV": "the zero", "C 1s binding energy from the Fermi level, eV": {"r²SCAN": 281.98, "LAK": 282.0, "PBEsol": 282.34}, "standard_deviation_of_their_initial_state_shifts_in_PBEsol_eV": 0.04}, {"line": "O 1s", "layer": "monoclinic HfO₂(001)", "inner_atoms": 40, "of_which_a_hole_counts_in_the_mean": 3, "shift_eV": "the zero", "O 1s binding energy from the Fermi level, eV": {"r²SCAN": 531.75, "LAK": 531.73, "PBEsol": 531.76}, "standard_deviation_of_their_initial_state_shifts_in_PBEsol_eV": 0.21, "part of the line that is screening by the other layers, in the continuum model, eV": -0.27}], "the_same_atoms_in_the_clean_stack": [{"atom": "Ti84", "place": "in the electrode's outer plane at interface 1", "bonds_angstrom": {"C64": 2.09, "O98": 2.363, "Al89": 2.683, "Al83": 2.959, "Al85": 3.122}, "bader_charge": 1.09, "Ti 2p shift, eV": {"r²SCAN": 0.31, "LAK": 0.33, "PBEsol": 0.28}, "parts_of_PBEsol's_shift_eV": {"initial_state": 0.52, "final_state": -0.24}, "Ti 2p₃/₂ binding energy from the Fermi level, eV": {"r²SCAN": 454.49, "LAK": 454.44, "PBEsol": 454.86}}, {"atom": "C73", "place": "2.0 Å into the electrode from the electrode's outer plane at interface 1", "bonds_angstrom": {"Ti79": 2.029, "Ti72": 2.029, "Ti71": 2.048, "Ti74": 2.057, "Ti50": 2.112, "Ti90": 2.166}, "bader_charge": -2.29, "C 1s shift, eV": {"r²SCAN": 0.03, "LAK": 0.03, "PBEsol": 0.03}, "parts_of_PBEsol's_shift_eV": {"initial_state": 0.04, "final_state": -0.01}, "C 1s binding energy from the Fermi level, eV": {"r²SCAN": 282.01, "LAK": 282.03, "PBEsol": 282.37}}], "with_the_defect": [{"place": "2.1 Å into the electrode from the electrode's outer plane at interface 1", "new_bonds_angstrom": {"Ti44–O277": 2.08, "Ti62–O277": 2.04, "Ti63–O277": 2.02, "Ti65–O277": 2.05, "Ti72–O277": 2.02, "Ti84–O277": 2.11}, "atoms_with_a_hole": [{"atom": "O277", "which": "added", "place": "2.1 Å into the electrode from the electrode's outer plane at interface 1", "bonds_angstrom": {"Ti63": 2.017, "Ti72": 2.024, "Ti62": 2.04, "Ti65": 2.051, "Ti44": 2.083, "Ti84": 2.111}, "bader_charge": -1.53, "O 1s shift, eV": {"r²SCAN": 0.68, "LAK": 0.56, "PBEsol": 0.85}, "parts_of_PBEsol's_shift_eV": {"initial_state": 1.38, "final_state": -0.53}, "O 1s binding energy from the Fermi level, eV": {"r²SCAN": 532.42, "LAK": 532.29, "PBEsol": 532.61}}, {"atom": "Ti84", "which": "bonded to the added O", "place": "in the electrode's outer plane at interface 1", "bonds_angstrom": {"O277": 2.111, "O98": 2.482, "Al89": 2.753, "Al83": 2.889, "Al85": 3.0}, "bader_charge": 0.92, "Ti 2p shift, eV": {"r²SCAN": 0.13, "LAK": 0.1, "PBEsol": 0.18}, "parts_of_PBEsol's_shift_eV": {"initial_state": 0.53, "final_state": -0.35}, "Ti 2p₃/₂ binding energy from the Fermi level, eV": {"r²SCAN": 454.31, "LAK": 454.22, "PBEsol": 454.76}, "change_eV": {"r²SCAN": -0.18, "LAK": -0.23, "PBEsol": -0.1}, "parts_of_PBEsol's_change_eV": {"initial_state": 0.01, "final_state": -0.11}}, {"atom": "C73", "which": "4.0 Å from the defect's centre", "place": "2.0 Å into the electrode from the electrode's outer plane at interface 1", "bonds_angstrom": {"Ti72": 2.023, "Ti79": 2.04, "Ti71": 2.046, "Ti74": 2.052, "Ti50": 2.113, "Ti90": 2.163}, "bader_charge": -2.31, "C 1s shift, eV": {"r²SCAN": 0.06, "LAK": 0.07, "PBEsol": 0.06}, "parts_of_PBEsol's_shift_eV": {"initial_state": 0.07, "final_state": -0.01}, "C 1s binding energy from the Fermi level, eV": {"r²SCAN": 282.05, "LAK": 282.07, "PBEsol": 282.41}, "change_eV": {"r²SCAN": 0.04, "LAK": 0.04, "PBEsol": 0.03}, "parts_of_PBEsol's_change_eV": {"initial_state": 0.03, "final_state": 0.0}}], "near_atoms_angstrom": {"O277": [0.0, 0.0, 0.0], "Ti63": [1.33, -1.51, 0.06], "Ti72": [-1.44, 1.43, 0.05], "Ti62": [1.47, 1.42, -0.03], "Ti65": [-1.47, -1.43, 0.16], "Ti44": [-0.12, -0.1, -2.08], "Ti84": [0.03, 0.09, 2.11], "Al83": [2.9, -0.08, 1.85], "Al89": [0.01, 2.84, 1.95], "Al91": [-2.76, 0.09, 2.08], "Al43": [2.88, -0.01, -2.07], "Al49": [0.03, 2.91, -2.05], "Al51": [-2.88, 0.01, -2.1], "Al45": [-0.05, -2.89, -2.11], "Al85": [-0.07, -2.9, 2.14], "C58": [2.82, -2.87, -0.03], "C73": [-2.83, 2.89, 0.08]}, "PBEsol's initial-state changes of the near atoms' lines, with no hole, eV": {"Ti63 2p": 0.16, "Ti72 2p": 0.21, "Ti62 2p": 0.17, "Ti65 2p": 0.16, "Ti44 2p": 0.1, "Ti84 2p": 0.01, "Al83 2p": -0.01, "Al89 2p": 0.07, "Al91 2p": 0.04, "Al43 2p": 0.04, "Al49 2p": 0.04, "Al51 2p": 0.02, "Al45 2p": 0.01, "Al85 2p": 0.02, "C58 1s": 0.02, "C73 1s": 0.03}}], "agreement_of_the_functionals_on_the_changes": {"margin": 0.1, "all methods": {"on_each_atom's_sign": {"agree": 0, "disagree": 0, "too_close_to_tell": 2}, "on_each_pair's_order": {"agree": 1, "disagree": 0}}, "LAK against r²SCAN": {"on_each_atom's_sign": {"agree": 1, "disagree": 0, "too_close_to_tell": 1}, "on_each_pair's_order": {"agree": 1, "disagree": 0}, "mean_difference": -0.025, "mean_absolute_difference_as_percent_of_the_mean_size": 22.7, "mean_absolute_difference_in_changes_between_atoms_as_percent_of_their_mean_size": 22.7}, "PBEsol against r²SCAN": {"on_each_atom's_sign": {"agree": 0, "disagree": 0, "too_close_to_tell": 2}, "on_each_pair's_order": {"agree": 1, "disagree": 0}, "mean_difference": 0.035, "mean_absolute_difference_as_percent_of_the_mean_size": 40.9, "mean_absolute_difference_in_changes_between_atoms_as_percent_of_their_mean_size": 40.9}}, "median minutes for one hole on 32 CPUs, with each functional starting from the last one's orbitals": {"PBEsol": 21.1, "r²SCAN": 16.0, "LAK": 18.5}, "run_times": ["single points of the ground state in VASP, in PBEsol, then r²SCAN, then LAK, 2 runs (276 atoms): 2,923 to 4,278 s each on 32 vCPUs (AMD EPYC, Intel Xeon).", "single points with a core hole in VASP, in PBEsol, then r²SCAN, then LAK, 10 runs (276 atoms): 2,118 to 5,164 s each on 32 vCPUs (AMD EPYC, Intel Xeon)."]}